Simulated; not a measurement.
{"formula": "YSc4Zr", "space_group": "Amm2", "property": "altermagnetism and spin splitting", "method": {"name": "r²SCAN", "program": "dft", "known_error": "Its classing of a given order agreed with a second analysis for all 137 antiferromagnets in our tests, so it is as sure as the calculated order and structure."}, "notes": ["The remaining notes are on the crystal's structure and ground state.", "r²SCAN can give a metal moments that are too large, or that the real one lacks, and can choose the wrong order."], "values": {"is_altermagnet": false, "largest_spin_moment_within_a_sphere_μB": 0.27}, "structure": {"cell": {"a": 5.285, "b": 3.342, "c": 17.525}, "sites": [["Y", "2a", 0, 0, 0], ["Sc", "2a", 0, 0, 0.3293], ["Sc", "2a", 0, 0, 0.6727], ["Sc", "2b", 0.5, 0, 0.1161], ["Sc", "2b", 0.5, 0, 0.4371], ["Zr", "2b", 0.5, 0, 0.7783]], "relaxed_in": "r²SCAN", "starting_structure": "a calculated one from the Alexandria database"}, "ground_state": {"method": "r²SCAN", "program": "dft", "energy_above_hull_meV_per_atom": 46, "magnetic_order": "antiferromagnetic"}, "notes_on_the_results": {"notes": ["In the calculated order, spins are parallel out to 3.46 Å, and opposed in all of the Sc2–Sc2 pairs at 5.29 Å and in all of the Y–Y pairs at 5.29 Å. An element's sites are numbered as they come in the structure. The real crystal's pattern can be another.", "It isn't an altermagnet, since a translation takes one spin's atoms to the other's, which makes the two spins' bands the same at every k-point. None of the orders that were searched is one."]}}